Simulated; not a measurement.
{"formula": "YbNi2Ge2", "space_group": "I4/mmm", "property": "surface energy and work function", "of": {"face": "(1 0 1)", "terminations": ["Yb, with Ni at 0.93 Å beneath it as cut", "Ni, with Ge at 0.45 Å beneath it as cut"]}, "method": {"name": "r²SCAN on a slab", "program": "dft", "known_error": "In our r²SCAN tests, work functions were 0.2 eV too low on average and up to 0.7 (37 faces of 16 crystals), and five elements' mean surface energies within 21% of measurement; compounds' are untested."}, "notes": ["The slab has no spin, so any moment that Ni would take up at the face is left out.", "The surface stress is rough: in our test on one face of a metal, it went from 0.8 to 1.9 N/m with the mesh and the thickness.", "The cut breaks 18.7 Yb–Ge (3.11 Å), 18.7 Yb–Ni (3.18 Å), 9.3 Ni–Ge (2.33 Å) and 9.3 Ni–Ni (2.84 Å) bonds per nm², for the two new faces together.", "The slab's two sides differ, so its energy and stress are their means, and any pair of numbers is in the order of the terminations.", "The slab is bare and stoichiometric. A learned potential (PET-OMat) chose its cut and starting positions, from which r²SCAN relaxed it, with its middle held. A reconstruction may have been missed, and no other thickness was tried.", "The values leave out spin–orbit coupling.", "The remaining notes are on the crystal's structure and ground state.", "r²SCAN binds trivalent Yb too weakly, by about 0.6 eV for each Yb atom beyond its usual error, and divalent YbCl₂ by 0.4, in our tests against measurement. It also puts Yb's filled 4f levels too high, which narrows the gap of a compound of divalent Yb or closes it."], "caution": "The crystal's structure or ground state is in some doubt; see the notes after the results.", "values": {"mean_surface_energy_J_per_m2": 1.48, "work_function_eV": [2.58, 4.82], "mean_tensile_surface_stress_averaged_over_directions_N_per_m": 0.5, "outer_atoms_move_out_from_slab_middle_A": [{"Yb": -0.25}, {"Ni": -0.41}]}, "structure": {"cell": {"a": 4.012, "c": 9.882}, "sites": [["Yb", "2a", 0, 0, 0], ["Ni", "4d", 0, 0.5, 0.25], ["Ge", "4e", 0, 0, 0.3709]], "relaxed_in": "r²SCAN", "starting_structure": "a calculated one from the Materials Project", "slab": {"atoms": 20, "thickness_A": 14.9, "surface_cell": {"a": 4.01, "b": 5.7, "gamma": 110.6}}}, "ground_state": {"method": "r²SCAN", "program": "dft", "energy_above_hull_meV_per_atom": 0, "magnetic_order": "none"}, "notes_on_the_results": {"notes": ["Another cut of this face gives 1.46 J/m².", "The remaining notes are on the crystal's structure and ground state.", "Spin–orbit coupling takes the ground state's density of states at the Fermi level from 0.87 to 1.34 per eV per atom. So large a change may come from a sharp peak, and is then unreliable."]}, "run_times": {"this_property": ["The learned potential PET-OMat, first guess at the structure, which DFT may not use (5 atoms): 13 s on 4 vCPUs (AMD EPYC).", "The learned potential PET-OMat, screening and relaxations of candidate slabs, 3 runs (at most 112 atoms): from 35 s (1 face) to 3.0 min (13 faces) on 16 vCPUs (AMD EPYC), summing to 4.3 min.", "r²SCAN relaxation in a fixed cell, 5 runs (cell with vacuum, 5 steps): from 30 s (15 atoms, 81 k-points) to 1.8 min (30 atoms, 45 k-points) on 16 vCPUs, summing to 4.8 min.", "r²SCAN single point, 6 runs: from 43 s (10 atoms, 1,400 k-points) to 3.7 min (30 atoms, 98 k-points, cell with vacuum) on 16 vCPUs, summing to 9.3 min.", "r²SCAN single point, 4 runs: from 27 s (5 atoms, 14×14×14 k-mesh) to 2.1 min (5 atoms, 2,548 k-points) on 4 vCPUs (Intel Xeon), summing to 6.1 min.", "Together these used 5.3 vCPU-hours.", "These runs were for 5 cuts of its faces together."]}}